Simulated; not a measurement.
{"formula": "Rb6I5", "space_group": "C2/m", "property": "Bader charges", "method": {"name": "r²SCAN+rVV10, with Bader's analysis of the density", "program": "our DFT code", "known_error": "In our tests on over 100 crystals, our DFT code's and VASP's mean charges of an element differed by 0.01 e in the median, and by about 0.3 e at most, in perchlorates, where our DFT code's match a calculation with all the electrons."}, "notes": ["A Bader charge is not an oxidation state: in a salt it's usually smaller, and in an alloy it also counts how the atoms share the space.", "Our own script averages the atoms' charges, and gives any maximum of the density on a bond between two like atoms of a non-metal or metalloid to those atoms.", "The values leave out spin–orbit coupling.", "The remaining notes are on the crystal's structure and ground state.", "r²SCAN+rVV10 can choose the wrong magnetic order, or give one to a crystal that really has none."], "caution": "The crystal's structure or ground state is in some doubt; see the notes after the results.", "values": {"mean_charges_e": {"Rb": 0.79, "I": -0.84}, "mean_basin_volumes_Å3": {"Rb": 34.5, "I": 66.2}, "electrons_outside_the_atoms_per_formula_unit": 0.5}, "structure": {"cell": {"a": 8.93, "b": 15.453, "c": 8.928, "beta": 109.55}, "sites": [["Rb", "4i", 0.2552, 0, 0.7495], ["Rb", "8j", 0.2452, 0.3364, 0.7457], ["I", "2a", 0, 0, 0], ["I", "4g", 0, 0.33, 0], ["I", "4h", 0, 0.1659, 0.5]], "relaxed_in": "r²SCAN+rVV10", "starting_structure": "a calculated one from the Alexandria database"}, "ground_state": {"method": "r²SCAN+rVV10", "program": "our DFT code", "energy_above_hull_meV_per_atom": 31, "magnetic_order": "ferromagnetic", "kind_of_order_is_decided_in_this_method": false}, "notes_on_the_results": {"notes": ["The density has maxima away from the nuclei, whose 0.50 electrons per formula unit belong to no atom.", "The basins leave out 7% of the cell, where the density is under 0.001 electrons per bohr³ or belongs to no atom.", "The remaining notes are on the crystal's structure and ground state.", "The magnetic order is undecided, since a rougher run with opposed spins, which are slight within the atomic spheres, ended near or below parallel spins and wasn't followed up.", "In r²SCAN+rVV10, a gap as narrow as this crystal's is often half the real one, or less."]}, "run_times": {"this_property": ["Our DFT code, r²SCAN+rVV10 single point with Bader charges (11 atoms, 84 k-points, spin-polarised): 54 s on 16 vCPUs (Intel Xeon)."]}}